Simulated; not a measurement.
{"property": "XPS core-level shifts at a defect", "host": "β-Si₃N₄", "formula": "Si3N4", "space_group": "P6_3/m", "defect": "an interstitial H", "symbol": "H_i(+1)", "charge": 1, "series": ["Core-level shifts of the host's atoms around an interstitial guest in β-Si₃N₄"], "method": "Every value is calculated by DFT, and not measured, in the plane-wave PAW program VASP 6.6.1. The cell has 168 sites, on a lattice from r²SCAN in our DFT code, with one mean-value k-point, a cutoff of 410 eV and the PAW files H, N and Si_GW. The start is the lowest state of this charge in an earlier search of many sites, shapes and spins, in r²SCAN and HSE06. Its relaxation is in the meta-GGA r²SCAN, as a closed shell. That state's bonds, charges and core levels are used to choose at most three atoms, within 5.5 Å of the defect. On that structure, r²SCAN, the screened hybrid HSE06 and the GGA PBEsol give each one's binding energy as the difference of two total energies (ΔSCF), without and with a whole core hole. Its electron leaves the cell, the valence electrons relax, and the atoms and the other core electrons are held. The hole has no spin, and there is no spin–orbit coupling. Such an energy holds a constant of the PAW file, so only its shift is given, from a reference in the same supercell. Our own code aligns each cell with the perfect one by its far atoms' core levels, and takes out the potential of a charged defect's images, as Kumagai and Oba's point charges (Phys. Rev. B 89, 195205) in the crystal's calculated static permittivity. Bader charges are from critic2, with the smooth valence density summed in the whole density's basins, so they can differ from all-electron ones. The warm-ups start from neutral atoms' density, which in a charged cell draws a harmless warning from VASP's mixer (BRMIX).", "definitions": "A positive shift is to a higher binding energy. It's that between two peaks of one sample, with one Fermi level, in the limit of few defects. A defect that moves the Fermi level also moves all the peaks together, which isn't counted. A charged defect's own potential is counted, with no screening by free carriers or by a nearby defect of the other sign. The initial-state part is from the Kohn–Sham core level in the ground state, and the screening part is the rest, which is negative where the electrons screen the hole better than at the reference. The final state is the one that an SCF with a closed shell reached, and there are no satellites, widths or intensities. Few atoms lie beside a dilute defect, so a shift doesn't show that its peak could be seen. A small v is a vacancy.", "lab_check": "This method missed its lab check, whose mark was a mean miss of 25%. On 36 shifts of a host's atom with one or two known bonds changed, r²SCAN's mean miss was 0.63 eV, or 56% of the measured shifts' mean size (59% in HSE06 and 52% in PBEsol). Of the 34 that were measured at 0.3 eV or more, it gave 33 the right sign and 1 almost no shift, but it gave the smaller shift of Si–H in silicon the wrong sign. All are lines of O, C, Si, Ge or As, so no metal's line was checked, and none was measured at a lone defect in a bulk crystal. They are of the same bond at a surface, at an interface or in a film, where its strain, screening and charge differ. Our shift was too large in 13 of the 14 where our defect was charged (mostly O–H), and too small in 15 of the 22 where it was neutral. On 6 shifts between two forms of a guest, mostly in heavily doped or implanted samples, r²SCAN's mean miss was 2.55 eV (89%), with every sign right. Most of that miss is from two shifts in SiO₂ between forms of opposite charge, which it made about 2.5 times too large.", "known_error": "In our tests in r²SCAN, a cell about twice as large moved 35 shifts at 16 charged defects by a mean 0.02 eV (1.5% of their mean size) and at most 0.08, and 12 shifts at 6 neutral ones by a mean 0.04 eV (6%) and at most 0.15, at a deep defect in silicon. A cutoff of 600 eV with harder PAW files for the light elements moved 20 shifts by a mean 0.01 eV (0.7%). Like atoms' core levels in the perfect cells differ by up to 0.04 eV, and mostly by under 0.01, so a shift of under 0.1 eV means little. Searching 61 defects again, with three times the random moves, found a lower state at 7 of their 183 stable charges (4%).", "notes": ["H has no core level.", "In our tests on a few gas molecules, the frozen core of this PAW file for Si made Si 2p shifts about 10% larger than all-electron ΔSCF's in PySCF with bonds to F or Cl, and about 20% with bonds to O."], "lines": [{"line": "N 1s", "atom": "N2", "which": "an N that is bonded to H, and is on or near a site of its own, 1.1 Å from the nearest part of the defect", "neighbours_in_r²SCAN": "1 H at 1.08 Å and 3 Si at 1.83 Å", "Bader_charge_in_r²SCAN_e": -2.13, "against": "the line of N on the same kind of site in the perfect crystal", "shift_eV": {"r²SCAN": 2.25, "HSE06": 2.27, "PBEsol": 2.11}, "shift_from_the_mean_line_of_all_its_sites_eV": {"r²SCAN": 1.94, "HSE06": 1.97, "PBEsol": 1.83}, "agreement_between_methods": "The three methods agree on the sign. They span 0.16 eV, or 7% of their mean size.", "parts_in_r²SCAN_eV": {"initial_state": 2.24, "screening": 0.01}, "alignment_and_images_included_in_r²SCAN_eV": 0.44, "reference_sites_in_r²SCAN": [{"share": 0.75, "neighbours": "3 Si at 1.73 to 1.74 Å", "Bader_charge_e": -2.31, "shift_from_the_mean_eV": 0.1}, {"is_this_atom's": true, "share": 0.25, "neighbours": "3 Si at 1.73 Å", "Bader_charge_e": -2.31, "shift_from_the_mean_eV": -0.3}], "shift_in_r²SCAN_in_a_cell_of_336_sites_eV": 2.25}, {"line": "Si 2p", "atom": "Si6", "which": "of the Si at and around the defect, the one with the largest initial-state shift, which is on or near a site of its own, 2.2 Å from the nearest part of the defect", "neighbours_in_r²SCAN": "4 N at 1.71 to 1.83 Å", "Bader_charge_in_r²SCAN_e": 3.08, "against": "the line of Si in the perfect crystal", "shift_eV": {"r²SCAN": 0.9, "HSE06": 0.92, "PBEsol": 0.87}, "agreement_between_methods": "The three methods agree on the sign. They span 0.05 eV, or 6% of their mean size.", "parts_in_r²SCAN_eV": {"initial_state": 0.92, "screening": -0.02}, "alignment_and_images_included_in_r²SCAN_eV": 0.43, "reference_sites_in_r²SCAN": [{"neighbours": "4 N at 1.73 to 1.74 Å", "Bader_charge_e": 3.08}], "shift_in_r²SCAN_in_a_cell_of_336_sites_eV": 0.91}], "structure_in_r²SCAN": {"shape": "One H lies between the sites, with 1 N at 1.08 Å.", "largest_force_eV_per_Å": 0.02, "triplet_above_the_closed_shell_at_this_structure_and_k_point_eV": 5.35, "nearest_and_most_shifted_atoms": {"columns": "atom, x, y and z (Å from the defect's middle), Bader charge (e), and initial-state shift (eV; N 1s and Si 2p) from its own site in the perfect crystal, or for one of the defect's own atoms from its reference", "rows": ["H1 0.000 0.000 0.000 +0.49 –", "N2 0.000 0.000 -1.080 -2.13 +2.24", "N3 0.000 0.000 1.629 -2.27 +1.08", "Si4 -1.464 1.090 -1.221 +3.08 +0.91", "Si5 1.676 0.723 -1.221 +3.08 +0.91", "Si6 -0.213 -1.813 -1.221 +3.08 +0.92", "Si7 1.617 0.694 1.711 +3.08 +0.64", "Si8 -0.208 -1.748 1.712 +3.08 +0.64", "Si9 -1.410 1.054 1.712 +3.08 +0.64", "N10 2.434 0.232 0.246 -2.31 +0.67", "N11 -1.016 -2.224 0.246 -2.31 +0.67", "N12 -1.418 1.993 0.246 -2.31 +0.67", "N13 1.382 -2.431 -1.211 -2.31 +0.61", "N14 1.414 2.413 -1.211 -2.31 +0.61", "N15 -2.797 0.019 -1.211 -2.31 +0.61", "N16 1.407 2.405 1.698 -2.31 +0.49"]}, "primitive_cell_Å": ["0.0000 0.0000 -2.9061", "3.8027 -6.5865 0.0000", "-7.6055 0.0000 0.0000"], "supercell_matrix": [[0, 2, 1], [0, 1, -1], [-4, -1, 0]], "nearest_image_Å": 13.2}, "run_times": ["r²SCAN relaxation in VASP, with core levels and a triplet's single point (169 atoms): 377 s on 16 vCPUs (Intel Xeon).", "r²SCAN relaxation of the perfect cell in VASP, with core levels and Bader charges (168 atoms): 447 s on 16 vCPUs (AMD EPYC).", "r²SCAN single point in VASP, and its Bader charges in critic2, 2 runs (168 to 169 atoms): 249 to 265 s each on 16 vCPUs (AMD EPYC, Intel Xeon).", "r²SCAN single points without a core hole and with each, in VASP, from a semilocal warm-up, 3 runs (168 to 169 atoms): 382 to 741 s each on 16 vCPUs (AMD EPYC).", "HSE06 single point without a core hole, in VASP, from a semilocal warm-up, 2 runs (168 to 169 atoms): 684 to 768 s each on 16 vCPUs (AMD EPYC, Intel Xeon).", "HSE06 single point with a core hole, in VASP, from a semilocal warm-up, 5 runs (168 to 169 atoms): 739 to 873 s each on 16 vCPUs (AMD EPYC, Intel Xeon).", "PBEsol single points without a core hole and with each, in VASP, from a semilocal warm-up, 3 runs (168 to 169 atoms): 148 to 401 s each on 16 vCPUs (AMD EPYC, Intel Xeon).", "PBEsol single point without a core hole, in VASP, from a semilocal warm-up (168 atoms): 168 s on 16 vCPUs (AMD EPYC).", "r²SCAN relaxation in VASP, with core levels and a triplet's single point (337 atoms): 1,718 s on 32 vCPUs (AMD EPYC).", "r²SCAN relaxation of the perfect cell in VASP, with core levels (336 atoms): 524 s on 32 vCPUs (AMD EPYC).", "r²SCAN single points without a core hole and with each, in VASP, from a semilocal warm-up, 3 runs (336 to 337 atoms): 757 to 2,907 s each on 32 vCPUs (AMD EPYC, Intel Xeon)."]}